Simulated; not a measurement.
{"formula": "Li4RhGeO6", "space_group": "C2", "property": "Bader charges", "method": {"name": "r²SCAN, with Bader's analysis of the density", "program": "our DFT code", "known_error": "In our tests on over 100 crystals, our DFT code's and VASP's mean charges of an element differed by 0.01 e in the median, and by about 0.3 e at most, in perchlorates, where our DFT code's match a calculation with all the electrons."}, "notes": ["Sites are numbered by element in the order of the structure's list, and are given only where an element's atoms differ by 0.05 e or more.", "A Bader charge is not an oxidation state: in a salt it's usually smaller, and in an alloy it also counts how the atoms share the space.", "Our own script averages the atoms' charges, and gives any maximum of the density on a bond between two like atoms of a non-metal or metalloid to those atoms.", "The remaining notes are on the crystal's structure and ground state.", "r²SCAN can choose the wrong magnetic order, or give one to a crystal that really has none."], "caution": "The crystal's structure or ground state is in some doubt; see the notes after the results.", "values": {"mean_charges_e": {"Li": 0.9, "Rh": 1.56, "Ge": 2.47, "O": -1.27}, "charges_of_unlike_sites_e": {"O1": -1.31, "O2": -1.22, "O3": -1.3}, "mean_basin_volumes_Å3": {"Li": 2.9, "Rh": 10.7, "Ge": 6.1, "O": 12.7}}, "structure": {"cell": {"a": 5.076, "b": 8.671, "c": 5.055, "beta": 110.15}, "sites": [["Li", "2a", 0, 0, 0], ["Li", "2a", 0, 0.3198, 0], ["Li", "2a", 0, 0.6478, 0], ["Li", "2b", 0, 0.1517, 0.5], ["Rh", "2b", 0, 0.485, 0.5], ["Ge", "2b", 0, 0.8233, 0.5], ["O", "4c", 0.2224, 0.6622, 0.7273], ["O", "4c", 0.2364, 0.8315, 0.2748], ["O", "4c", 0.2415, 0.9744, 0.7302]], "relaxed_in": "r²SCAN", "starting_structure": "a calculated one from the Open Quantum Materials Database"}, "ground_state": {"method": "r²SCAN", "program": "our DFT code", "energy_above_hull_meV_per_atom": 2, "magnetic_order": "antiferromagnetic", "kind_of_order_is_decided_in_this_method": false}, "notes_on_the_results": {"notes": ["The remaining notes are on the crystal's structure and ground state.", "The magnetic order is undecided, since the lowest states are too close to rank with confidence.", "The gap depends on the order: in r²SCAN and on the same k-points, another state, with a net moment of 1.0 μB per formula unit, has no gap.", "Without a U, the gap in r²SCAN of a compound with moments on an open d shell can be several times too narrow.", "The ground state leaves out spin–orbit coupling, which is strong on Rh, and can change or remove the moments, and with them the order and any gap."]}, "run_times": {"this_property": ["Our DFT code, r²SCAN single point with Bader charges (24 atoms, 384 k-points, spin-polarised): 30 s on 16 vCPUs (AMD EPYC)."]}}